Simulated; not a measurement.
{"formula": "Ca2Ag4In3", "space_group": "Cmce", "property": "orbital make-up of the electronic states", "method": {"name": "r²SCAN, with Löwdin's projections of the states", "program": "our DFT code", "known_error": "In our tests on 61 crystals, our DFT code and VASP agreed within 0.05 eV on a centre and 1 point on a share nine times in ten, but another choice of orbitals often changes a share by 10 to 60% of itself, and typically moves a centre by 0.1 eV, or by 0.3 for an early metal's d and 0.7 for a metal's p."}, "notes": ["Our DFT code projects the states on free atoms' orbitals, made orthogonal by Löwdin's method, and our own script averages over energy, so counts and shares are approximate.", "A shell's centre is the mean energy of the middle 80% of its filled states, over all its element's atoms, and its marks are the means around their 10% and 90% points. Its count includes its share of the bonds, so a formally empty shell has one too.", "Energies are from the Fermi level, and states are counted down to −12 eV, or −17 for In 5s and In 5p. A shell may have gaps between its marks, so its centre is a mean and needn't be a level. Weight in a distant band can pull a mark far out, and the centre too.", "Densities of states are of both spins, and are converged to about 5%, except beside narrow peaks and in dips. Those at the Fermi level are averaged over about 0.1 eV, so beside a steep edge they take in its tail.", "The rest of the states lies in shells that aren't named, such as most elements' outer s, or in no orbital, as between the atoms. Most metals' empty p shells aren't projected on, so their neighbours' counts and shares take in part of that weight.", "The empty d shell of Ca is projected on for the shares, and not for the counts.", "The d shell of Ca is wide enough to take in part of the neighbours' states, so its weight at the Fermi level can be too high.", "These states are calculated without spin–orbit coupling, which would split In 5p."], "values": {"filled_shells": {"Ag 4d": {"electrons_per_atom": 9.8, "centre_eV": -5.17, "lower_mark_eV": -5.9, "upper_mark_eV": -4.4}, "In 5s": {"electrons_per_atom": 1.4, "centre_eV": -5.7, "lower_mark_eV": -8.0, "upper_mark_eV": -1.5}, "In 5p": {"electrons_per_atom": 2.7, "centre_eV": -2.53, "lower_mark_eV": -6.0, "upper_mark_eV": -0.4}}, "states_at_the_fermi_level_per_eV_per_atom": 0.39, "mean_states_per_eV_per_atom_in_ranges_from_the_fermi_level": {"−1.5 to 0 eV": 0.39, "−0.3 to 0 eV": 0.4, "0 to 0.3 eV": 0.38, "0 to 1.5 eV": 0.4}, "shares_at_the_fermi_level_percent": {"In 5p": 49, "Ca 3d": 21, "Ag 4d": 6, "In 5s": 5, "the rest": 20}, "states_at_the_fermi_level_per_eV_per_atom_of_its_element": {"Ca 3d": 0.37, "Ag 4d": 0.049, "In 5s": 0.054, "In 5p": 0.57}}, "structure": {"cell": {"a": 6.078, "b": 17.296, "c": 7.859}, "sites": [["Ca", "8f", 0, 0.0977, 0.3969], ["Ag", "8e", 0.25, 0.4254, 0.25], ["Ag", "8f", 0, 0.164, 0.012], ["In", "4a", 0, 0, 0], ["In", "8e", 0.25, 0.2582, 0.25]], "relaxed_in": "r²SCAN", "starting_structure": "a calculated one from the Alexandria database"}, "ground_state": {"method": "r²SCAN", "program": "our DFT code", "energy_above_hull_meV_per_atom": 45, "magnetic_order": "none"}, "notes_on_the_results": {"notes": ["Within 1.5 eV of the Fermi level the density of states, per eV and atom and averaged over about 0.1 eV, is highest (0.47) at +0.65 eV. Within 1.5 eV of the Fermi level it is lowest (0.34) at −0.90 eV."]}, "run_times": {"this_property": ["Our DFT code, r²SCAN single point with density of states, 2 runs (18 atoms, 180 k-points, 1,296-point k-mesh for the density of states): 2.0 to 2.2 min each on 16 vCPUs (Intel Xeon).", "Of these, the runs added for the analysis of the shells (methods run: r²SCAN) used 33 vCPU-minutes.", "Of these, the runs added for the analysis of the Fermi level (methods run: r²SCAN) used 35 vCPU-minutes.", "A calculation may also rest on runs that weren't added for it."]}}